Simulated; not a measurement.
{"formula": "VTc2O8", "space_group": "C2/m", "property": "lattice thermal conductivity", "of": {"temperature_K": 300}, "method": {"name": "harmonic phonons by finite displacements in r²SCAN+rVV10", "program": "Our DFT code for the forces and phonopy 4.13 for the interpolation, with our own scripts for the force constants and sums", "known_error": "In our tests of r²SCAN, 11 of 136 crystals with a measured structure had an imaginary mode, and in 7 crystals whose lowest mode was at 20i to 73i cm⁻¹, VASP's lay within 9 cm⁻¹ of it."}, "notes": ["Wavevectors q are in the reciprocal axes of the conventional cell.", "The remaining notes are on the crystal's structure and ground state.", "Without a U, the gap in r²SCAN+rVV10 of a compound with moments on an open d shell can be several times too narrow.", "r²SCAN+rVV10 can choose the wrong magnetic order, or give one to a crystal that really has none."], "caution": "Some of these results are doubtful; see the notes after them.", "values": {"conductivity_W_per_m_K": null}, "structure": {"cell": {"a": 9.691, "b": 5.607, "c": 5.876, "beta": 90.17}, "sites": [["V", "2a", 0, 0, 0], ["Tc", "4i", 0.3367, 0, 0.2902], ["O", "4i", 0.1735, 0, 0.1649], ["O", "4i", 0.325, 0, 0.5785], ["O", "8j", 0.0758, 0.2466, 0.8006]], "relaxed_in": "r²SCAN+rVV10", "starting_structure": "a calculated one from the Alexandria database"}, "ground_state": {"method": "r²SCAN+rVV10", "program": "our DFT code", "energy_above_hull_meV_per_atom": 76, "magnetic_order": "antiferromagnetic"}, "notes_on_the_results": {"notes": ["No conductivity was calculated, since the Boltzmann equation needs every phonon to be real.", "With so small a gap the electrons are smeared by 0.15 eV, as a metal's are, which can put some of them across it.", "There are imaginary modes at 2 of the 6 wavevectors that were calculated. The lowest calculated mode is 29i cm⁻¹ at q = (1, 0, 1/2). It has 60% of its kinetic energy on O, 24% on Tc and 16% on V. O moves furthest. So the crystal would distort at 0 K, unless zero-point motion prevents it. Heat can make such a structure stable, which harmonic phonons can't show. The interpolation between the waves goes down to 43i cm⁻¹, which may be its own error.", "The remaining notes are on the crystal's structure and ground state.", "The crystal's relaxation began in space group P-3m1 with 11 atoms in the primitive cell, and didn't keep that symmetry.", "A non-collinear magnetic order, of which none was calculated, is likely to be lower."]}, "run_times": {"this_property": ["Our DFT code, r²SCAN+rVV10 single point, 137 runs (spin-polarised): from 19 s (22 atoms, 200 k-points) to 6.5 min (22 atoms, 480 k-points) on 16 vCPUs, summing to 3.9 h.", "phonopy, phonon spectrum and thermal properties from given force constants (11 atoms): 2 s on 4 vCPUs (AMD EPYC).", "phonopy, phonon density of states from given force constants (11 atoms): 2 s on 4 vCPUs (AMD EPYC).", "Together these used 63 vCPU-hours."]}}